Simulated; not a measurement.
{"formula": "EuBi2S4", "space_group": "Pnma", "property": "surface energy and work function", "of": {"face": "(1 0 0)", "termination": "Eu, with S at 0.32 Å and S at 1.08 Å beneath it as cut"}, "method": {"name": "r²SCAN on a slab", "program": "dft"}, "notes": ["The cut isn't flat, but goes round some atoms.", "The cut breaks 10.1 Eu–S (3.04 to 3.49 Å) and 6.7 Bi–S (2.63 to 2.94 Å) bonds per nm², for the two new faces together.", "The slab is bare and stoichiometric. A learned potential (PET-OMat) chose its cut and starting positions, from which r²SCAN relaxed it.", "The values leave out spin–orbit coupling.", "The remaining notes are on the crystal's structure and ground state.", "r²SCAN can make the volume of a compound of divalent Eu 5% too small.", "r²SCAN puts europium's filled 4f states too high, so the real gap may be much wider than r²SCAN's.", "r²SCAN can choose the wrong magnetic order, or give one to a crystal that really has none."], "caution": "Some of these results are doubtful; see the notes after them.", "values": {"surface_energy_J_per_m2": null, "work_function_eV": null}, "structure": {"cell": {"a": 11.653, "b": 4.082, "c": 14.579}, "sites": [["Eu", "4c", 0.2319, 0.25, 0.1533], ["Bi", "4c", 0.3878, 0.25, 0.405], ["Bi", "4c", 0.4356, 0.25, 0.8916], ["S", "4c", 0.1755, 0.25, 0.514], ["S", "4c", 0.2409, 0.25, 0.8005], ["S", "4c", 0.4448, 0.25, 0.59], ["S", "4c", 0.4847, 0.25, 0.2118]], "relaxed_in": "r²SCAN", "starting_structure": "a calculated one from the Materials Project", "slab": {"atoms": 28, "thickness_A": 11.7, "surface_cell": {"a": 4.08, "b": 14.58, "gamma": 90.0}}}, "ground_state": {"method": "r²SCAN", "program": "dft", "energy_above_hull_meV_per_atom": 20, "magnetic_order": "ferromagnetic", "kind_of_order_is_decided_in_this_method": false}, "notes_on_the_results": {"notes": ["More than 3.5 Å below the face, neighbouring atoms move 1.6 Å against each other as the slab relaxes, so it may no longer be a piece of this crystal. So its figures are unreliable, and none is given as a value.", "The remaining notes are on the crystal's structure and ground state.", "Learned potentials relaxed some other structures of this formula and put them higher, and DFT didn't calculate them, so one may still be lower.", "The magnetic order is undecided, since the lowest states are too close to rank with confidence."], "on_the_method": {"known_error": "None applies, since it gives no value."}}, "run_times": {"this_property": ["The learned potential PET-OMat, first guess at the structure, which DFT may not use (28 atoms): 10 s on 4 vCPUs (Intel Xeon).", "The learned potential PET-OMat, screening and relaxations of candidate slabs, 4 runs: from 73 s (at most 96 atoms, 1 face) to 5.3 min (at most 96 atoms, 12 faces) on 16 vCPUs (Intel Xeon), summing to 11 min.", "r²SCAN relaxation in a fixed cell, 5 runs (spin-polarised, cell with vacuum): from 1.8 min (56 atoms, 18 k-points, 7 steps) to 13 min (56 atoms, 18 k-points, 8 steps) on 16 vCPUs, summing to 25 min.", "r²SCAN single point, 8 runs (spin-polarised): from 1.8 min (28 atoms, 70 k-points, cell with vacuum) to 5.5 min (56 atoms, 42 k-points, cell with vacuum) on 16 vCPUs (Intel Xeon), summing to 27 min.", "Together these used 17 vCPU-hours.", "These runs were for 5 cuts of its faces together."]}}